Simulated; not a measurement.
{"compound": "Mo(C6H9)(C5H5)(CO)2", "formula": "C13H14MoO2", "g_per_mol": 298.2, "ligands_with_charges_guessed_from_their_bond_lengths": {"C6H9": "C1=CCCC[CH-]1, bound by 3 C in the start", "C5H5": "c1cc[cH-]c1, bound by 5 C in the start", "CO": "[C-]#[O+], bound by 1 C in the start"}, "crystal": "This packing is hypothetical. The start is the measured structure of Cr(C6H9)(C5H5)(CO)2 (at 193 K, 2004, doi:10.1021/om030690q; COD 4062529), with its Cr replaced by Mo. A real crystal of the compound, if there is one, may pack or join in another way, which would probably make it less volatile. As it's used here, it's in P2_1/c and is made of molecules, with 4 C13H14MoO2 in a primitive cell.", "method": "Plane-wave PAW DFT in VASP 6.6.1, at 520 eV, without spin–orbit coupling. rev-vdW-DF2 relaxed the crystal, with its cell and in its starting symmetry unless a mode at Γ proved clearly unstable, and the free molecule. r²SCAN-D4, r²SCAN+rVV10 and, in all but the dearest crystals, PBE0-D4 are single points on those structures. The compound is taken to stay this crystal and to evaporate whole: melting, other crystal forms, the loss of a ligand and decomposition weren't calculated, so a value doesn't show that it can be sublimed. Each molecule is in a cube that keeps it over 9 Å from its images, with a dipole correction. The crystal's k-mesh is 2×2×2 for its energies, in a primitive cell of 7.5×12.0×13.3 Å, and repeats over at least 10.5 Å for its relaxation. PBE0's exact exchange is cut off at 7 Å in both phases. No larger or smaller molecule was tried in the vapour. Its vibrations weren't calculated, so it has no vapour pressure, and the crystal's stability is untested.", "known_errors": ["In a check against measurements, rev-vdW-DF2 met our marks for enthalpies and temperatures, but missed our mark for changes between like compounds. They're mostly halides, carbonyls, cyclopentadienyls and β-diketonates, with no amide or alkoxide. Some vibrations, single points and gases' shapes were redone after its first scores.", "On 69 measured crystals the enthalpy's mean error was 13% in rev-vdW-DF2, 13% in r²SCAN-D4, 19% in r²SCAN+rVV10 and 11% in PBE0-D4, with biases of +8%, +3%, +17% and +3%. Part of that is the measurements', as two of one compound differ by 13% on average, in the 39 that have several. In rev-vdW-DF2 the change between 92 like pairs was off by 14 kJ/mol (81% of its mean size), with the right sign in 40 of the 53 changes of 10 kJ/mol or more.", "On 29, the kelvins at which a measured pressure is reached were off by 8%, 12%, 8% and 12%, in that order of methods, and the pressures by a mean 1.0, 1.6, 1.0 and 1.7 powers of ten. For the 16 metal-organics, hypothetical packings included, log10 of the calculated pressure over the measured one averaged +1.2, +1.9, +0.1 and +2.4, and 9 M(acac)3's entropies of sublimation were 12 to 20% too high, which r²SCAN+rVV10's high enthalpies offset.", "Hypothetical packings were off by 24% in 25 enthalpies and 15% in 6 temperatures, in rev-vdW-DF2. The worst temperature, ZrBr4's, was off by -44%.", "A second DFT program, our DFT code, repeated 44 early crystals' static energies on the same structures. It differed by a mean 1.5% in r²SCAN+rVV10, but was always lower in rev-vdW-DF2: by 4 to 7% for compounds with carbon, and by up to 18% for halides.", "In small crystals, 680 eV (six tested) or finer grids (five) moved the static energies by 0.6% at most. Another 3 Å on the least vacuum and the mesh's least repeat (eleven) moved them by up to 0.3%, or 2% in SbI3. A larger cell for the vibrations moved six crystals' entropies by up to 1.6%, and their lowest optical modes by up to 7%, but in 39 whose first cell had forces of over 0.04 eV/Å it moved the entropy by up to 6%, and in 17 of those a low mode by 10 to 58%. ", "For a random 30 early molecules of over 35 atoms, a longer search of the gas's shapes, from another seed, gained at most 0.6 kJ/mol (0.3% of the static energy). "], "spin": {"net_unpaired_electrons": "0", "about": "No other spin of the crystal's own molecule was calculated."}, "sublimation": [{"change": "Mo(C6H9)(C5H5)(CO)2, crystal → Mo(C6H9)(C5H5)(CO)2, gas", "static_energy_kJ_per_mol": {"rev-vdW-DF2": 108.8, "r²SCAN-D4": 98.3, "r²SCAN+rVV10": 113.3, "PBE0-D4": 96.7, "range": "16.6 kJ/mol, 16% of their mean size"}, "enthalpy_at_298_K_kJ_per_mol_guessed_as_2RT_less": {"rev-vdW-DF2": 103.9, "r²SCAN-D4": 93.4, "r²SCAN+rVV10": 108.4, "PBE0-D4": 91.8, "range": "16.6 kJ/mol, 17% of their mean size"}}], "parts_of_the_first_static_energy_kJ_per_mol": {"parting_the_rigid_molecules_in_rev-vdW-DF2": 110.5, "their_relaxing_in_the_gas_in_rev-vdW-DF2": -1.7, "the_D4_term_of_r²SCAN-D4": 59.8, "the_D4_term_of_PBE0-D4": 98.9}, "in_rev-vdW-DF2": {"mean_bonds_Å": {"relaxed_crystal": {"Mo–C": 2.264}, "gas": {"Mo–C": 2.267}}, "crystal": {"density_g_per_cm3": 1.739, "short_contacts_between_molecules_Å": {"C···H": 2.59, "O···H": 2.41, "H···H": 2.27, "Mo···C": 4.31}, "space_group": "P2_1/c", "hall_symbol": "-P 2ybc", "cell_Å_and_degrees": [13.3, 7.508, 12.034, 90.0, 108.57, 90.0], "fractional_sites": "Mo 0.8001 0.1889 0.7553; O 0.8920 0.8745 0.9261; O 0.7705 0.9046 0.5584; C 0.8552 0.9912 0.8601; C 0.7819 0.0113 0.6337; C 0.6187 0.8511 0.7578; C 0.5699 0.9620 0.6466; C 0.6387 0.9586 0.8713; C 0.6166 0.1476 0.6530; C 0.6819 0.1441 0.8648; C 0.6395 0.2451 0.7599; C 0.9641 0.3072 0.7645; C 0.8888 0.3806 0.6621; C 0.9397 0.3732 0.8647; C 0.8177 0.4903 0.6987; C 0.8491 0.4855 0.8237; H 0.6948 0.7960 0.7558; H 0.5667 0.7366 0.7583; H 0.5776 0.8893 0.5700; H 0.4834 0.9784 0.6303; H 0.5630 0.9749 0.8911; H 0.6920 0.8825 0.9450; H 0.5894 0.2245 0.5713; H 0.7064 0.2187 0.9475; H 0.6300 0.3898 0.7610; H 0.0301 0.2206 0.7665; H 0.8878 0.3597 0.5724; H 0.9840 0.3431 0.9555; H 0.7516 0.5661 0.6412; H 0.8110 0.5552 0.8789"}, "gas": {"Mo(C6H9)(C5H5)(CO)2": {"search": "The learned potential OrbMol-v2 relaxed 32 shaken starts, with any groups turned, and no other isomer tried. DFT relaxed the shape that it has in the crystal's start, and the potential's lowest. They ended within 0.3 kJ/mol. One ring was then turned halfway to its next atom and it was relaxed again, which gained under 0.3 kJ/mol, if anything.", "ligand_atoms_at_bonding_distance": "Mo has 10 C", "dipole_D": 4.37, "structure_Å": "Mo 0.208 0.258 -0.250; O 1.136 0.373 2.721; O 1.392 -2.621 -0.160; C 0.770 0.313 1.605; C 0.928 -1.540 -0.178; C -1.458 -1.959 1.907; C -1.781 -2.383 0.468; C -1.938 -0.541 2.240; C -1.570 -1.280 -0.552; C -1.718 0.455 1.117; C -1.975 0.047 -0.224; C 2.052 1.317 -1.186; C 1.355 0.689 -2.267; C 1.213 2.353 -0.666; C 0.094 1.330 -2.404; C 0.007 2.356 -1.417; H -0.369 -2.013 2.059; H -1.906 -2.677 2.613; H -1.193 -3.276 0.202; H -2.846 -2.681 0.397; H -3.028 -0.554 2.444; H -1.457 -0.193 3.168; H -1.675 -1.588 -1.598; H -1.939 1.498 1.371; H -2.399 0.727 -0.968; H 3.055 1.073 -0.844; H 1.732 -0.123 -2.884; H 1.462 3.029 0.148; H -0.673 1.078 -3.134; H -0.839 3.023 -1.262"}}}, "run_times": ["r²SCAN single point on a molecule, to choose its spin, in VASP (30 atoms): 66 s on 16 vCPUs (AMD EPYC).", "rev-vdW-DF2 relaxation of a crystal and its cell in VASP (120 atoms): 1,788 s on 16 vCPUs (AMD EPYC).", "single points on a crystal, up to r²SCAN+rVV10, in VASP (120 atoms): 501 s on 16 vCPUs (AMD EPYC).", "single points on a crystal, up to PBE0, in VASP (120 atoms): 5,719 s on 16 vCPUs (AMD EPYC).", "rev-vdW-DF2 single point on a molecule in its crystal's shape, in VASP (30 atoms): 59 s on 16 vCPUs (Intel Xeon).", "a search of a molecule's shapes, with the learned potential OrbMol-v2 (30 atoms): 149 s on 8 vCPUs (AMD EPYC).", "rev-vdW-DF2 relaxation of a molecule in VASP, 3 runs (30 atoms): 788 to 1,576 s each on 16 vCPUs (AMD EPYC, Intel Xeon).", "single points on a molecule, up to r²SCAN+rVV10, in VASP (30 atoms): 410 s on 16 vCPUs (AMD EPYC).", "single points on a molecule, up to PBE0, in VASP (30 atoms): 255 s on 16 vCPUs (AMD EPYC)."]}